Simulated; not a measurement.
{"formula": "SrLa5Te6", "space_group": "C2/m", "property": "orbital make-up of the electronic states", "method": {"name": "r²SCAN+rVV10, with Löwdin's projections of the states", "program": "our DFT code", "known_error": "In our tests on 61 crystals, our DFT code and VASP agreed within 0.05 eV on a centre and 1 point on a share nine times in ten, but another choice of orbitals often changes a share by 10 to 60% of itself, and typically moves a centre by 0.1 eV, or by 0.3 for an early metal's d and 0.7 for a metal's p."}, "notes": ["Our DFT code projects the states on free atoms' orbitals, made orthogonal by Löwdin's method, and our own script averages over energy, so counts and shares are approximate.", "A shell's centre is the mean energy of the middle 80% of its filled states, over all its element's atoms, and its marks are the means around their 10% and 90% points. Its count includes its share of the bonds, so a formally empty shell has one too.", "Energies are from the Fermi level, and states are counted down to −12 eV, or −17 for La 5d, Te 5s and Te 5p. A shell may have gaps between its marks, so its centre is a mean and needn't be a level. Weight in a distant band can pull a mark far out, and the centre too.", "Densities of states are of both spins, and are converged to about 5%, except beside narrow peaks and in dips. Those at the Fermi level are averaged over about 0.1 eV, so beside a steep edge they take in its tail.", "The rest of the states lies in shells that aren't named, such as most elements' outer s, or in no orbital, as between the atoms. Most metals' empty p shells aren't projected on, so their neighbours' counts and shares take in part of that weight.", "The empty d shell of Sr is projected on for the shares, and not for the counts.", "The d shells of Sr and La are wide enough to take in part of the neighbours' states, so their weight in the filled states and at the Fermi level can be too high.", "The f shell of La is empty in the free atom, so its count is mixed in from other states, and its weight in the filled states and at the Fermi level depends much on the projection.", "These states are calculated without spin–orbit coupling, which would split Te 5p."], "values": {"filled_shells": {"La 5d": {"electrons_per_atom": 2.2, "centre_eV": null, "lower_mark_eV": null, "upper_mark_eV": -0.3}, "La 4f": {"electrons_per_atom": 0.2, "centre_eV": -2.06, "lower_mark_eV": -4.1, "upper_mark_eV": -0.1}, "Te 5s": {"electrons_per_atom": 1.6, "centre_eV": -12.24, "lower_mark_eV": -12.5, "upper_mark_eV": -12.0}, "Te 5p": {"electrons_per_atom": 4.5, "centre_eV": -3.96, "lower_mark_eV": -4.9, "upper_mark_eV": -3.2}}, "states_at_the_fermi_level_per_eV_per_atom": 0.58, "mean_states_per_eV_per_atom_in_ranges_from_the_fermi_level": {"−1.5 to 0 eV": 0.28, "−0.3 to 0 eV": 0.5, "0 to 0.3 eV": 0.7, "0 to 1.5 eV": 3.34}, "shares_at_the_fermi_level_percent": {"La 5d": 68, "La 4f": 15, "Te 5p": 6, "Sr 4d": 5, "the rest": 6}, "states_at_the_fermi_level_per_eV_per_atom_of_its_element": {"Sr 4d": 0.32, "La 5d": 0.95, "La 4f": 0.21, "Te 5s": 0.004, "Te 5p": 0.064}}, "structure": {"cell": {"a": 7.948, "b": 13.724, "c": 7.951, "beta": 109.33}, "sites": [["Sr", "2a", 0, 0, 0], ["La", "2d", 0, 0.5, 0.5], ["La", "4g", 0, 0.3336, 0], ["La", "4h", 0, 0.1649, 0.5], ["Te", "4i", 0.2507, 0, 0.7513], ["Te", "8j", 0.2494, 0.3332, 0.7488]], "relaxed_in": "r²SCAN+rVV10", "starting_structure": "a calculated one from the Alexandria database"}, "ground_state": {"method": "r²SCAN+rVV10", "program": "our DFT code", "energy_above_hull_meV_per_atom": 19, "magnetic_order": "none"}, "notes_on_the_results": {"notes": ["Part of La 5d lies far down, among the s bands, which pull its lower mark down to −8.4 eV, and can pull its centre too, which comes out at −3.02 eV, so neither is given as a value.", "Within 1.5 eV of the Fermi level the density of states, per eV and atom and averaged over about 0.1 eV, is highest (11.75) at +1.40 eV. Unaveraged, it is under 0.002, as in a gap or a very light band, from about −2.62 to −1.47 eV."]}, "run_times": {"this_property": ["Our DFT code, r²SCAN+rVV10 single point with density of states, 2 runs (12 atoms, 180 k-points, 900-point k-mesh for the density of states): 88 to 91 s each on 16 vCPUs (AMD EPYC).", "Of these, the runs added for the analysis of the shells (methods run: r²SCAN+rVV10) used 24 vCPU-minutes.", "Of these, the runs added for the analysis of the Fermi level (methods run: r²SCAN+rVV10) used 23 vCPU-minutes.", "A calculation may also rest on runs that weren't added for it."]}}